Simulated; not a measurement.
{"formula": "LaBiO4", "space_group": "C2/c", "property": "lattice thermal conductivity", "of": {"temperature_K": 300}, "method": {"name": "the phonons' Boltzmann equation with three-phonon, four-phonon and isotope scattering, and wave-like tunnelling between branches, on forces from r²SCAN", "program": "The DFT code, phono3py 4.13 and FourPhonon 1.3, with our own scripts for the force constants", "known_error": "In our test of r²SCAN near 300 K on 44 crystals that are bonded in three dimensions, it lay typically 13% above single crystals' measured values and 50% above polycrystals', and one in ten was off by a factor of 2."}, "notes": ["The crystal is taken as perfectly ordered, and any mixing of its elements on one kind of site, as in a solid solution, would usually lower the conductivity, and greatly if their masses differ widely.", "The conductivity is a mean over directions, for the perfect lattice as it is at 0 K, whether or not that survives to this temperature.", "The force constants were fitted to the forces in 118 randomly displaced supercells, with Born charges found by perturbation theory with r²SCAN.", "The strongest bonds set the cubic forces' share, which says little of a loosely held atom.", "The carriers' medians are weighted by the heat that each mode carries, and that of the free path needn't be the product of the other two. These medians follow whichever modes still carry the heat, so more scattering can raise them.", "Branches are counted from the lowest at each wavevector.", "The phonons' mesh has 770 wavevectors, and a listed mode's share of the heat is that of all its equivalent wavevectors together. The modes nearest Γ also stand for the longer waves that the mesh misses, so their shares, and those of the lowest frequencies, depend on the mesh.", "Tunnelling between branches is in the conductivity, and is left out of the shares of the heat and of the medians.", "The grains' walls are taken to scatter every phonon. The values by axis within one grain have the bulk crystal's tunnelling.", "Wavevectors q are in the reciprocal axes of the conventional cell.", "The vibrations are calculated without spin–orbit coupling, which can shift them with such heavy atoms.", "The remaining notes are on the crystal's structure and ground state.", "The gap in r²SCAN is typically 20 to 30% too narrow, by our tests."], "values": {"conductivity_W_per_m_K": 4.4, "conductivity_by_axis_W_per_m_K": {"a": 5.4, "b": 3.7, "c": 4.8}, "principal_conductivities_W_per_m_K": [3.7, 4.0, 5.5], "isotopically_pure_conductivity_W_per_m_K": 4.4, "conductivity_in_100_nm_grains_W_per_m_K": 3.1, "conductivity_by_axis_within_one_100_nm_grain_W_per_m_K": {"a": 3.8, "b": 2.5, "c": 3.4}, "frequency_below_which_heat_is_carried_in_100_nm_grains_cm-1": {"50%": 70, "90%": 279}, "percent_of_heat_by_the_lowest_three_branches_in_100_nm_grains": 60, "lattice_thermal_diffusivity_mm2_per_s": 1.9, "isochoric_heat_capacity_MJ_per_m3_K": 2.29, "heat_carriers": {"median_free_path_nm": 29, "median_speed_km_per_s": 2.4, "median_lifetime_ps": 10, "percent_of_heat_capacity_that_carries_half_the_heat": 0.91}, "frequency_below_which_heat_is_carried_cm-1": {"50%": 53, "90%": 203}, "percent_of_heat_by_frequency_cm-1": {"0 to 50": 47, "50 to 100": 28, "100 to 150": 11, "150 to 200": 3, "200 to 250": 2, "250 to 300": 2, "300 to 350": 1, "over 350": 5}, "percent_of_heat_by_branch": {"1": 19, "2": 27, "3": 26, "4": 3, "5": 2, "6": 3, "7 to 36": 20}, "modes_that_carry_the_most_heat": [{"branch": 3, "at": "q = (0, 1/5, 0)", "equivalent_wavevectors": 2, "frequency_cm-1": 26, "speed_km_per_s": 4.5, "lifetime_ps": 72, "percent_of_heat": 3.3}, {"branch": 2, "at": "q = (1/7, 0, −1/11)", "equivalent_wavevectors": 2, "frequency_cm-1": 21, "speed_km_per_s": 3.0, "lifetime_ps": 120, "percent_of_heat": 2.8}, {"branch": 1, "at": "q = (1/7, 1/5, −1/11)", "equivalent_wavevectors": 4, "frequency_cm-1": 24, "speed_km_per_s": 2.6, "lifetime_ps": 83, "percent_of_heat": 2.5}, {"branch": 3, "at": "q = (1/7, 0, 0)", "equivalent_wavevectors": 2, "frequency_cm-1": 43, "speed_km_per_s": 5.1, "lifetime_ps": 32, "percent_of_heat": 2.4}, {"branch": 3, "at": "q = (0, 0, 1/11)", "equivalent_wavevectors": 2, "frequency_cm-1": 36, "speed_km_per_s": 4.8, "lifetime_ps": 32, "percent_of_heat": 2.2}, {"branch": 3, "at": "q = (1/7, 0, −1/11)", "equivalent_wavevectors": 2, "frequency_cm-1": 36, "speed_km_per_s": 5.3, "lifetime_ps": 28, "percent_of_heat": 2.1}, {"branch": 3, "at": "q = (1/7, 1/5, 0)", "equivalent_wavevectors": 4, "frequency_cm-1": 49, "speed_km_per_s": 4.6, "lifetime_ps": 18, "percent_of_heat": 1.8}, {"branch": 2, "at": "q = (1/7, 1/5, −1/11)", "equivalent_wavevectors": 4, "frequency_cm-1": 26, "speed_km_per_s": 2.9, "lifetime_ps": 47, "percent_of_heat": 1.7}], "heat_capacity_weighted_anharmonic_linewidth_percent_of_frequency": 2.4, "cubic_forces_at_classical_thermal_displacements_percent_of_harmonic": 16, "four_phonon_percent_of_heat_carrying_phonons_scattering": 5, "tunnelling_percent_of_conductivity": 7}, "structure": {"cell": {"a": 7.433, "b": 11.575, "c": 5.333, "beta": 128.98}, "sites": [["La", "4e", 0, 0.139, 0.25], ["Bi", "4e", 0, 0.5952, 0.25], ["O", "8f", 0.159, 0.2882, 0.6624], ["O", "8f", 0.2306, 0.4706, 0.2215]], "relaxed_in": "r²SCAN", "starting_structure": "a calculated one from the Open Quantum Materials Database"}, "ground_state": {"method": "r²SCAN", "program": "dft", "energy_above_hull_meV_per_atom": 18, "magnetic_order": "none"}, "notes_on_the_results": {"notes": ["The direction of the lowest principal value lies along b.", "The conductivity would be 5% higher without four-phonon scattering, and unchanged in the relaxation-time approximation.", "Our own correction for the longest sound waves, which phono3py's mesh samples poorly, gives 13% of the conductivity.", "Tunnelling isn't calculated again for the mean values without four-phonon scattering, with one isotope of each element and in grains, but is held at 0.31 W/(m K).", "By the fitted force constants, the lowest optical mode at Γ is 92 cm⁻¹, moving the atoms mostly along a, with 63% of its kinetic energy on Bi and 33% on La; and the lowest mode of the waves that double the cell, at q = (1/2, 1/2, 1/2), is 58 cm⁻¹, with 71% of its kinetic energy on Bi, 16% on La and 13% on O.", "A separate calculation of its harmonic spectrum, by frozen waves, found no imaginary mode at its own wavevectors.", "The remaining notes are on the crystal's structure and ground state.", "The crystal lies 18 meV per atom above another structure of this formula, one from our own calculations in space group P2_1/c."]}, "run_times": {"this_property": ["Drawing of randomly displaced supercells: 2 s on 4 vCPUs (Intel Xeon).", "r²SCAN single point, 106 runs: from 7 s (48 atoms, 2×2×2 k-mesh) to 24 s (60 atoms, 16 k-points) on 16 vCPUs (AMD EPYC), summing to 24 min.", "r²SCAN single point, 16 runs (36 atoms): from 18 s (9 k-points) to 26 s (12 k-points) on 4 vCPUs (AMD EPYC), summing to 6.1 min.", "r²SCAN DFPT permittivity and Born charges with their ground state (12 atoms, 90 k-points, further k-points of its own for the field's response): 47 s on 16 vCPUs (AMD EPYC).", "phono3py and FourPhonon, phonon Boltzmann transport with three-phonon scattering and randomly sampled four-phonon processes, after a fit of force constants to given forces (12 atoms, 770 three-phonon q-points): 5.7 min on 16 vCPUs (AMD EPYC).", "Together these used 8.6 vCPU-hours."]}}